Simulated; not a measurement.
{"formula": "Ba3V2O8", "space_group": "R-3m", "property": "vacancy", "of": {"defect": "O vacancy", "site": ["O", "6c", 0, 0, 0.3277], "charge": 0}, "method": {"name": "r²SCAN supercell, relaxed in a fixed cell", "program": "dft", "known_error": "In 25 pure metals the vacancy's energy was 0.3 eV from the measured one on average and up to 1.1 eV off, and O's in twelve oxides 0.8 eV and up to 1.9; no alloy or metallic compound was checked, and of magnetic compounds only two oxides, whose O vacancies were 0.3 and 0.9 eV too high."}, "notes": ["It is in a supercell of 78 atoms that repeats every 11.4 Å.", "In the compound the chemical potential of O is at most its element's, and wherever it is lower, the vacancy costs less by as much.", "Only the neutral defect was calculated, though in a crystal with a gap a charged one may cost less.", "An element's sites are numbered in the order in which the structure lists them.", "The remaining notes are on the crystal's structure and ground state.", "In our tests on thirteen oxides of pentavalent V, the gap in r²SCAN was from 13% narrower than the measured one to 30% wider, and more often wider."], "values": {"formation_energy_with_its_atom_put_in_its_element_eV": 5.5, "the_same_with_no_atom_moved_eV": 5.79, "element_as": "O₂ molecules", "change_of_net_moment_muB": 0.0}, "structure": {"cell": {"a": 5.79, "c": 21.345}, "sites": [["Ba", "3a", 0, 0, 0], ["Ba", "6c", 0, 0, 0.2051], ["V", "6c", 0, 0, 0.4072], ["O", "6c", 0, 0, 0.3277], ["O", "18h", 0.161, 0.839, 0.5657]], "relaxed_in": "r²SCAN", "starting_structure": "a measured one from the Crystallography Open Database"}, "ground_state": {"method": "r²SCAN", "program": "dft", "energy_above_hull_meV_per_atom": 0, "magnetic_order": "none"}, "notes_on_the_results": {"notes": ["Of the sites that DFT relaxed, the cheapest is O1.", "Relaxing moves the nearest atom, V, by 0.13 Å outwards.", "The crystal's gap in r²SCAN is 4.19 eV, and the vacancy leaves 2.0 electrons in it, about 3.1 eV above the valence band.", "A learned potential (PET-OMat) gave DFT its first guesses, and found no other low minimum by pushing the atoms around this vacancy. Also relaxed: O2 from the undistorted crystal, 0.12 eV higher (its largest move is O's 0.48 Å, its tightest new contact is Ba–O at 2.85 Å and its highest filled level lies about 2.9 eV above the valence band)."]}, "run_times": {"this_property": ["The learned potential PET-OMat, relaxations of a supercell with a vacancy (77 atoms, 2 defect positions): 4.4 min on 16 vCPUs (AMD EPYC).", "r²SCAN relaxation in a fixed cell, 4 runs (8 k-points): from 2.1 min (78 atoms, 4 steps) to 15 min (77 atoms, 28 steps) on 16 vCPUs (AMD EPYC), summing to 28 min.", "r²SCAN single point, 10 runs (77 atoms): from 33 s (8 k-points) to 2.8 min (8 k-points, spin-polarised) on 16 vCPUs, summing to 18 min.", "r²SCAN single point, 2 runs (13 atoms): 6 s (48 k-points) and 7 s (108 k-points) on 4 vCPUs (AMD EPYC).", "Together these used 13 vCPU-hours.", "Its runs, timed or not, include those on the perfect crystal, but not any shared ones behind its element's energy."]}}